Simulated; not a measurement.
{"formula": "RbCuMnS2", "space_group": "I-4m2", "property": "band gap", "method": {"name": "HSE06, without phonons or spin–orbit coupling", "program": "dft", "known_error": "In our tests on 44 magnetic insulators of 3d metals, HSE06 missed the measured gap, mostly an edge of absorption, by 0.7 eV on average, and was usually too wide."}, "notes": ["Whether the gap is direct is judged in the zone of the magnetic cell, which is twice as large as the crystal's primitive cell and folds its bands.", "Excitations within a partly filled d shell can absorb light far below this gap.", "The remaining notes are on the crystal's structure and ground state.", "r²SCAN can choose the wrong magnetic order, or give one to a crystal that really has none."], "structure": {"cell": {"a": 3.961, "c": 13.666}, "sites": [["Rb", "2a", 0, 0, 0], ["Cu", "2c", 0, 0.5, 0.25], ["Mn", "2d", 0, 0.5, 0.75], ["S", "4e", 0, 0, 0.3491]], "relaxed_in": "r²SCAN", "starting_structure": "a calculated one from the Materials Project"}, "values": {"band_gap_eV": 3.0, "gap_type": "indirect", "least_direct_gap_eV": 3.09}, "ground_state": {"method": "r²SCAN", "program": "dft", "energy_above_hull_meV_per_atom": 0, "band_gap_eV": 2.07, "magnetic_order": "antiferromagnetic"}, "run_times": {"this_property": ["HSE06 single point with band energies (10 atoms, 36 k-points, bands at 5 k-points, spin-polarised): 25 s on 16 vCPUs (AMD EPYC)."]}}